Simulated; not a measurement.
{"formula": "Sc4Ag2In5", "space_group": "P2/m", "property": "relaxed structure and formation energy", "method": {"name": "r²SCAN", "program": "dft", "known_error": "On alloys and other crystals with few anions or none in our tests, it missed measured formation enthalpies by 0.05 eV per atom and volumes by 1.5% on average. Its competing phases and elements may have used any of our builds. Put on one zero, their energies agreed within 0.13 meV per atom in nine of ten, but about one magnetic run in fifty ended in another state."}, "notes": ["A learned potential took the relaxation's first steps, and DFT finished it. No distortion of lower symmetry was looked for, except any that an order of spins or orbitals brings, so the crystal may be unstable against one.", "The hull is built from a list of measured and predicted phases of these elements, in the same method. Most of those were relaxed by a learned potential and then loosely by DFT, which in a few left the potential's cell as it was.", "In our tests the cohesive energies of 22 transition metals missed by 0.4 eV per atom on average, and a compound carries its elements' errors in proportion.", "The states at the Fermi level are averaged over about 0.1 eV.", "A label such as Sc1 counts that element's sites, in the structure's order.", "The formation energy is relative to hcp Sc (ferromagnetic in r²SCAN, unlike the real metal; the moments lower that metal by about 40 meV per Sc atom), fcc Ag and tetragonal In.", "Our list of phases has no other structure of this formula, so none was compared."], "caution": "Some of these results are doubtful; see the notes after them.", "values": {"formation_energy_eV_per_atom": -0.409, "energy_above_hull_meV_per_atom": 45, "cohesive_energy_eV_per_atom": 3.49, "band_gap_eV": 0.0, "states_at_fermi_level_per_eV_per_atom": 0.7, "unenhanced_sommerfeld_coefficient_mJ_per_K2_per_mol_of_atoms": 1.65, "density_g_per_cm3": 6.69, "volume_Å3_per_atom": 21.87, "magnetic_order": "antiferromagnetic", "kind_of_order_is_decided_in_this_method": false, "net_moment_μB_per_formula_unit": 0.0, "dimensions_of_bonding": 3, "is_polar": false, "nearest_neighbours_Å": {"Ag–Ag": 2.73, "Ag–In": 2.83, "Sc–Ag": 2.97, "In–In": 3.01}, "neighbours": {"Sc1": "4 Ag (2 at 2.99 and 2 at 3.02 Å), 6 In (2 at 3.11, 2 at 3.15 and 2 at 3.21 Å) and 3 Sc (2 at 3.28 and 1 at 3.68 Å)", "Sc2": "2 Ag at 2.97 Å, 8 In (4 at 3.10, 2 at 3.16 and 2 at 3.31 Å) and 3 Sc (2 at 3.28 and 1 at 3.63 Å)", "Ag": "3 Ag (1 at 2.73 and 2 at 3.28 Å), 2 In at 2.83 and 2.84 Å and 6 Sc (2 at 2.97, 2 at 2.99 and 2 at 3.02 Å)", "In1": "6 In (2 at 3.01, 2 at 3.02 and 2 at 3.28 Å) and 4 Sc at 3.10 Å", "In2": "1 Ag at 2.84 Å, 4 In (1 at 3.02, 1 at 3.13 and 2 at 3.28 Å) and 6 Sc (2 at 3.11, 2 at 3.15 and 2 at 3.31 Å)", "In3": "1 Ag at 2.83 Å, 4 In (1 at 3.01, 1 at 3.13 and 2 at 3.28 Å) and 6 Sc (2 at 3.10, 2 at 3.16 and 2 at 3.21 Å)"}, "lowest_mixture_of_other_formulas": [{"formula": "ScIn", "space_group": "P4/mmm", "share_of_atoms": 0.455, "formation_energy_eV_per_atom": -0.556, "structure_is_from": "the Materials Project"}, {"formula": "ScAg2In", "space_group": "Fm-3m", "share_of_atoms": 0.303, "formation_energy_eV_per_atom": -0.337, "structure_is_from": "the Materials Project"}, {"formula": "Sc2AgIn5", "space_group": "Pbam", "share_of_atoms": 0.242, "formation_energy_eV_per_atom": -0.409, "structure_is_by_analogy": true}], "energy_above_that_mixture_meV_per_atom": 45}, "structure": {"cell": {"a": 7.555, "b": 3.279, "c": 9.744, "beta": 94.7}, "sites": [["Sc", "2m", 0.2373, 0, 0.5604], ["Sc", "2m", 0.3264, 0, 0.1182], ["Ag", "2n", 0.4331, 0.5, 0.3657], ["In", "1b", 0, 0.5, 0], ["In", "2n", 0.0575, 0.5, 0.3109], ["In", "2n", 0.3246, 0.5, 0.8408]], "relaxed_in": "r²SCAN", "before_relaxation": {"source": "a calculated one from the Alexandria database", "space_group": "P2/m", "cell": {"a": 7.618, "b": 3.289, "c": 9.786, "beta": 94.71}, "sites": [["Sc", "2m", 0.2411, 0, 0.5618], ["Sc", "2m", 0.3233, 0, 0.1194], ["Ag", "2n", 0.431, 0.5, 0.3649], ["In", "1b", 0, 0.5, 0], ["In", "2n", 0.0544, 0.5, 0.3133], ["In", "2n", 0.3266, 0.5, 0.843]]}}, "notes_on_the_results": {"notes": ["The magnetic order is undecided, since the lowest states are too close to rank with confidence. Only some starts reach its moments, and DFT often gives such a metal moments that the real one lacks, so this one's may not be real."]}, "run_times": {"relaxation_and_ground_state": ["The learned potential PET-MAD, first guess at the structure, which DFT may not use (11 atoms): 10 s on 4 vCPUs (AMD EPYC).", "r²SCAN single point, 2 runs (11 atoms): 14 s (140 k-points, light settings) and 21 s (48 k-points, spin-polarised) on 4 vCPUs (AMD EPYC).", "r²SCAN single point, 16 runs: from 11 s (11 atoms, 140 k-points, spin-polarised, light settings) to 78 s (22 atoms, 72 k-points, spin-polarised, light settings) on 16 vCPUs (AMD EPYC), summing to 8.2 min.", "r²SCAN relaxation, 2 runs (11 atoms, 160 k-points): 12 s (4 steps) and 71 s (spin-polarised, 7 steps) on 16 vCPUs (AMD EPYC).", "r²SCAN single point with band energies (22 atoms, 200 k-points, bands at 168 k-points, spin-polarised): 2.5 min on 16 vCPUs (AMD EPYC).", "Together these used 3.2 vCPU-hours."]}}